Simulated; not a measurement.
{"film": "amorphous In–Zn oxide (In:Zn = 1:3)", "defect": "an oxygen vacancy", "method": "Plane-wave PAW DFT in VASP 6.6.1, with the potentials In_d, Ga_d_GW, Zn, O and H, at 450 eV, in a periodic amorphous cell of about 72 metal atoms, made self-consistent at the one k-point (¼, ¼, ¼). Each run begins with a rough one in PBEsol, which in a charged cell gives a BRMIX warning, as it starts from neutral atoms. Every run is a single point at a structure that r²SCAN relaxed in our DFT code, in a cell that a learned potential had quenched. A defect's structure is a minimum from a search about one site. It needn't be the lowest there, nor its charge the stable one. The cell has one defect for about 100 O, and a uniform background cancels any charge. Its O are matched to the perfect film's by the least movement, which also names any vacant site, and a distance from the defect is from the nearest of that site and its H. r²SCAN and LAK are meta-GGAs, and HSE06 is a screened hybrid. A quadrupole coupling, as NMR sees it, is C_Q = eQV_zz/h, where V_zz is the largest principal value in size of the electric field gradient at the nucleus, with the atoms at rest and no spin. η is that tensor's asymmetry, from 0 to 1, and near 1 the sign of C_Q means little. Q is 2.85783 for ²H, −25.58 for ¹⁷O, 772 for ¹¹⁵In, 107 for ⁷¹Ga and 122 for ⁶⁷Zn, in mb (Pyykkö, Mol. Phys. 116, 1328, 2018), the last good to 8%. The cores are frozen, so their polarisation is left out. The atoms described are any H, any hydroxyl's O, the nearest metal to any H on metal and, where electrons are trapped, the nearby metal or pair of metals whose spheres gain most s electrons in r²SCAN. Beside an H, those must also match the metals that hold the electrons in our DFT code. If that leaves no O or no metal, the most changed one is added, which is that within 4 Å whose 1s level the defect moves most, up or down. In, Ga and Zn count as bonded to O within 2.65, 2.35 and 2.5 Å, and to H within 2.45, 2.2 and 2.25, and H to O within 1.3.", "film's_making": "The film is modelled by 7 cubic, periodic and stoichiometric cells of 153 atoms, with no surface and no hydrogen of their own. A learned potential cooled each from a melt, at 30 K/ps from 1,900 to 700 K, at no pressure. Most compositions were cooled more slowly, but those like this one then tend to crystallise. 3 more of this film's cells were dropped for beginning to crystallise. r²SCAN relaxed the cells to zero pressure, though a cube keeps a shear stress of about 1 GPa, and aged them: it put a vacancy (neutral, and +2) or a proton at each O, or a hydride beside each metal atom, relaxed, undid that and relaxed again, and kept any form that was over 0.04 eV lower with no O–O or metal–metal bond. A wider search can still find lower ones. A sputtered or ALD film isn't made so, and its structure may differ.", "known_errors": "Against PySCF's r²SCAN with all electrons in 11 small molecules, the gradients at In, Ga and Zn were on average 10 to 12% too small with the usual potentials, and 2 to 4% with semicore ones, which free the next s and p shells. With either they were about 4% too small at O, and 3% too large at H. In four cells of amorphous InGaZnO₄, semicore potentials raised In's by 10%, Ga's by 9% and Zn's by 4%. No value here is corrected for that. In five defects' cells with the usual potentials, a cutoff of 600 eV or four k-points moved an element's in r²SCAN by under 1% on average. No larger cell was tried, and no second code has repeated a film.", "lab_check": "Against seven measured couplings of Zn, Ga and O in crystalline oxides and hydroxides, r²SCAN's median miss was 20%, which misses our bar of 15%, LAK's 20% and HSE06's 18%. r²SCAN's were 20 to 26% too small at three Ga, 43% at the one Zn, and up to 17% too large at three O. With semicore potentials, which we tried afterwards, its median miss was 18%. We found none at In or H, or in a film.", "series": "Quadrupole couplings: oxygen vacancies in amorphous In–Zn oxide (In:Zn = 1:3)", "cell": {"name": "cell 2, site 141", "atoms_with_no_defect": "In18 Zn54 O81", "side_Å": 12.27, "film's_density_g/cm³": 6.03}, "charge": "+2", "metals_about_the_vacant_site_in_the_perfect_film": "In3Zn", "atoms_within_4_Å_of_the_defect_or_described_below,_by_their_numbers_in_this_cell,_xyz_in_Å": "the vacant site: 0.00 0.00 0.00; Zn 34: -0.03 -1.48 0.80; O 114: -1.12 -1.22 -0.95; O 86: 0.99 -0.25 1.88; In 6: 1.23 1.87 1.26; In 1: 0.33 -1.00 -2.45; In 15: -2.80 -0.36 0.09; O 111: 0.11 1.13 -2.71; O 120: 0.00 2.99 -0.15; O 121: -1.81 -1.86 1.64; O 94: 1.37 -2.75 0.43; O 125: 2.56 1.71 -0.51; Zn 49: 1.13 2.46 -1.76; O 115: -2.76 1.48 -0.93; O 99: 2.38 -1.14 -1.95; O 90: -0.40 1.81 2.74; Zn 44: 2.95 -0.40 2.06; Zn 39: -1.79 1.64 -2.74; Zn 70: 3.57 0.13 -0.89; Zn 18: 0.15 0.16 3.71; Zn 57: -1.99 3.17 -0.20; Zn 32: -2.35 1.58 2.65; Zn 25: -2.43 -2.84 -1.30", "about_this_form": ["The film doesn't go back once this defect is undone, so its changes include a lasting rearrangement."], "nuclei": [{"nucleus": "¹⁷O of atom 86", "is": "the most changed O within 4 Å", "neighbours_(and_how_many_O_each_metal_has)": "Zn at 1.93 Å (4 O), Zn at 1.98 Å (4 O), Zn at 2.05 Å (4 O), In at 2.22 Å (6 O)", "from_the_defect_Å": 2.14, "in_the_perfect_film": "Zn at 1.93 Å (4 O), Zn at 1.98 Å (4 O), Zn at 2.00 Å (5 O), Zn at 2.18 Å (5 O)", "moved_from_there_Å": 1.69, "in_the_perfect_film_in_r²SCAN": {"C_Q_MHz": -1.76, "η": 0.48}, "C_Q_MHz": {"r²SCAN": 2.01, "LAK": 2.02, "HSE06": 2.04}, "η": {"r²SCAN": 0.34, "LAK": 0.47, "HSE06": 0.29}}, {"nucleus": "⁶⁷Zn of atom 18", "is": "the most changed metal within 4 Å", "neighbours": "O at 1.97, 1.99, 2.00 and 2.05 Å; nearest metal Zn at 2.96 Å", "from_the_defect_Å": 3.71, "in_the_perfect_film": "O at 1.97, 1.98, 2.00 and 2.01 Å; nearest metal Zn at 2.87 Å", "moved_from_there_Å": 0.24, "in_the_perfect_film_in_r²SCAN": {"C_Q_MHz": 12.1, "η": 0.41}, "C_Q_MHz": {"r²SCAN": -18.2, "LAK": -18.6, "HSE06": -18.9}, "η": {"r²SCAN": 0.76, "LAK": 0.76, "HSE06": 0.72}}], "other_atoms_within_4_Å": {"columns": "the atom (and its neighbours), its distance from the defect in Å, C_Q in MHz in the perfect film in r²SCAN, the same here in r²SCAN, LAK and HSE06, and η here in r²SCAN", "rows": ["Zn 34 (4 O) 1.68 -19.9 25.9 26.4 26.2 0.21", "O 114 (In2Zn2) 1.91 3.59 3.64 3.46 3.81 0.87", "In 6 (6 O) 2.57 157 211 209 223 0.40", "In 1 (5 O, was 6 O) 2.67 -199 173 171 184 0.79", "In 15 (5 O) 2.82 271 255 252 268 0.54", "O 111 (In2Zn2) 2.94 1.92 -2.45 -2.34 -2.53 0.63", "O 120 (In2Zn2) 2.99 1.35 -1.50 -1.44 -1.60 0.62", "O 121 (InZn4) 3.07 -1.64 1.52 1.43 1.62 0.60", "O 94 (InZn3, was InZn4) 3.10 -1.90 1.26 1.23 1.26 0.58", "O 125 (In2Zn2) 3.12 2.54 1.87 1.81 1.91 0.81", "Zn 49 (4 O) 3.23 -18.5 -17.3 -17.6 -18.1 0.39", "O 115 (InZn3) 3.27 -1.46 -2.49 -2.34 -2.71 0.44", "O 99 (In2Zn2) 3.28 -2.80 -2.24 -2.10 2.39 0.98", "O 90 (InZn3) 3.30 1.53 -2.18 -2.10 -2.28 0.79", "Zn 44 (4 O) 3.62 17.9 17.3 17.5 17.5 0.86", "Zn 39 (4 O) 3.65 15.5 15.4 15.6 -16.0 0.98", "Zn 70 (4 O) 3.68 18.1 16.6 17.1 17.0 0.69", "Zn 57 (5 O) 3.75 19.1 20.1 20.6 20.3 0.51", "Zn 32 (4 O) 3.87 13.8 20.7 21.1 21.1 0.29", "Zn 25 (4 O) 3.96 22.1 24.9 25.4 25.4 0.55"]}, "run_times": ["r²SCAN ground state, with core levels and field gradients, in VASP, 2 runs (152 to 153 atoms): 319 to 330 s each on 16 vCPUs (AMD EPYC, Intel Xeon).", "LAK ground state, with core levels and field gradients, in VASP (152 atoms): 604 s on 16 vCPUs (AMD EPYC).", "HSE06 ground state, with core levels and field gradients, in VASP (152 atoms): 1,615 s on 16 vCPUs (Intel Xeon)."]}